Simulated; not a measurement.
{"formula": "Cs2NaFeF6", "space_group": "Fm-3m", "property": "Bader charges", "method": {"name": "r²SCAN+U (U = 2.5 eV on Fe), with Bader's analysis of the density", "program": "our DFT code", "known_error": "In our tests on over 100 crystals, our DFT code's and VASP's mean charges of an element differed by 0.01 e in the median, and by about 0.3 e at most, in perchlorates, where our DFT code's match a calculation with all the electrons."}, "notes": ["A Bader charge is not an oxidation state: in a salt it's usually smaller, and in an alloy it also counts how the atoms share the space.", "Our own script averages the atoms' charges, and gives any maximum of the density on a bond between two like atoms of a non-metal or metalloid to those atoms.", "The remaining notes are on the crystal's structure and ground state.", "The measured crystal that matches it was made under high pressure, and may be only metastable at normal pressure.", "In our tests on five chlorides and bromides, the gap in r²SCAN with a U was up to 1.5 eV too narrow. We have tested no fluoride, whose gap may be several eV too narrow.", "r²SCAN+U can choose the wrong magnetic order, or give one to a crystal that really has none."], "values": {"mean_charges_e": {"Cs": 0.92, "Na": 0.92, "Fe": 2.12, "F": -0.81}, "mean_basin_volumes_Å3": {"Cs": 30.6, "Na": 8.7, "Fe": 7.3, "F": 14.8}}, "structure": {"cell": {"a": 8.721}, "sites": [["Cs", "8c", 0.25, 0.25, 0.25], ["Na", "4a", 0, 0, 0], ["Fe", "4b", 0.5, 0.5, 0.5], ["F", "24e", 0.275, 0, 0]], "relaxed_in": "r²SCAN+U (U = 2.5 eV on Fe)", "starting_structure": "a measured one from the Crystallography Open Database"}, "ground_state": {"method": "r²SCAN+U", "program": "our DFT code", "energy_above_hull_meV_per_atom": 0, "magnetic_order": "antiferromagnetic"}, "run_times": {"this_property": ["Our DFT code, r²SCAN+U single point with Bader charges (20 atoms, 108 k-points, spin-polarised): 17 s on 16 vCPUs (AMD EPYC)."]}}